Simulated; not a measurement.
{"formula": "La3As2Se", "space_group": "P-3m1", "property": "Bader charges", "method": {"name": "r²SCAN+rVV10, with Bader's analysis of the density", "program": "our DFT code", "known_error": "In our tests on over 100 crystals, our DFT code's and VASP's mean charges of an element differed by 0.01 e in the median, and by about 0.3 e at most, in perchlorates, where our DFT code's match a calculation with all the electrons."}, "notes": ["A Bader charge is not an oxidation state: in a salt it's usually smaller, and in an alloy it also counts how the atoms share the space.", "Our own script averages the atoms' charges, and gives any maximum of the density on a bond between two like atoms of a non-metal or metalloid to those atoms.", "Electrons between the atoms, as in an electride, count as an atom's unless the density has a maximum there."], "caution": "The crystal's structure or ground state is in some doubt; see the notes after the results.", "structure": {"cell": {"a": 4.344, "c": 10.655}, "sites": [["La", "1a", 0, 0, 0], ["La", "2d", "1/3", "2/3", 0.3259], ["As", "2d", "1/3", "2/3", 0.8311], ["Se", "1b", 0, 0, 0.5]], "relaxed_in": "r²SCAN+rVV10", "starting_structure": "a calculated one from the Open Quantum Materials Database"}, "values": {"mean_charges_e": {"La": 1.64, "As": -1.75, "Se": -1.42}, "mean_basin_volumes_Å3": {"La": 23.2, "As": 35.1, "Se": 34.4}}, "ground_state": {"method": "r²SCAN+rVV10", "program": "our DFT code", "energy_above_hull_meV_per_atom": 8, "magnetic_order": "none"}, "notes_on_the_results": {"notes": ["The remaining notes are on the crystal's structure and ground state.", "The crystal lies 8 meV per atom above another structure of this formula, one from Alexandria in space group Immm."]}, "run_times": {"this_property": ["Our DFT code, r²SCAN+rVV10 single point with Bader charges (6 atoms, 576 k-points): 18 s on 4 vCPUs (AMD EPYC)."]}}